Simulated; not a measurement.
{"formula": "FeOCl", "space_group": "Pmmn", "property": "relaxed structure and ground state", "method": {"name": "r²SCAN0", "program": "dft", "in_general": "The crystal is relaxed with density functional theory in a plane-wave PAW code, using r²SCAN0, a hybrid of r²SCAN with a quarter of exact exchange, with spin. DFT starts from a learned potential's guess (PET-MAD or PET-OMat) where that lies near the starting structure, and from the starting structure too where the guess goes far. A few collinear magnetic orders are tried wherever a moment survives, and the relaxation keeps the starting symmetry unless such an order lowers it. All this is at 0 K, for perfectly ordered crystals, without zero-point energy, spin–orbit coupling, a Hubbard U or long-range dispersion forces. Here r²SCAN relaxes each crystal first and searches its magnetic orders. r²SCAN0 then relaxes it again on a coarser k-mesh, and its energy is corrected to the usual mesh by the change that r²SCAN shows between the two. In HSE06, where we tested it, that leaves an error of about 2 meV per atom in an insulator, and up to 20 in a metal. Where both functionals give a crystal no moments and a gap of over 0.15 eV, and r²SCAN shows that the coarser mesh displaces its structure, that is corrected in the same way."}, "values": {"volume_Å3_per_atom": 16.95, "density_g_per_cm3": 3.5, "formation_energy_eV_per_atom": -1.749, "band_gap_eV": 4.71, "least_direct_gap_eV": 4.73, "magnetic_order": "antiferromagnetic", "net_spin_moment_μB_per_formula_unit": 0.0, "largest_atomic_spin_moment_μB": 4.02}, "structure": {"origin_choice": 2, "cell": {"a": 3.297, "b": 3.765, "c": 8.192}, "sites": [["Fe", "2a", 0.25, 0.25, 0.109], ["O", "2b", 0.25, 0.75, 0.0445], ["Cl", "2b", 0.25, 0.75, 0.683]], "relaxed_in": "r²SCAN0", "starting_structure": "a measured one from the Crystallography Open Database", "before_relaxation": {"space_group": "Pmmn", "origin_choice": 2, "cell": {"a": 3.302, "b": 3.78, "c": 7.917}, "sites": [["Fe", "2a", 0.25, 0.25, 0.1157], ["O", "2b", 0.25, 0.75, 0.0483], ["Cl", "2b", 0.25, 0.75, 0.67]]}}, "measured": ["Measured at an unlisted temperature: a = 3.302 Å, b = 3.780 Å and c = 7.917 Å (Lind, Acta Crystallographica B 26, 1058, 1970; COD 2106381). The relaxed volume is 2.9% larger. In the measured cell, the relaxed fractional coordinates put every atom within 0.11 Å of its measured place."], "notes_on_the_results": {"notes": ["Relaxed FeOCl: space group Pmmn, 6 atoms in the primitive cell, 16.95 Å³ per atom, 3.50 g/cm³", "Neighbours: Fe has 4 O (2 at 1.96 and 2 at 2.07 Å) and 2 Cl at 2.37 Å [FeO₄Cl₂ octahedron, angles 81 to 105°]. O has 4 Fe (2 at 1.96 and 2 at 2.07 Å). Cl has 2 Fe at 2.37 Å (88° apart). The shortest Fe–Fe distance is 3.07 Å.", "The strongest bonds, judged by their lengths, form layers, and the shortest contact between those is Cl–Cl at 3.91 Å.", "Formation energy: −1.749 eV per atom, from ferromagnetic bcc Fe (space group Im-3m), O₂ molecules and Cl₂ molecules.", "Magnetism: antiferromagnetic, with no net moment. Spins are opposed in half of the Fe–Fe pairs at 3.07 Å and in all at 3.30 Å. The spins form alternating (110) layers, 2.5 Å apart. The pairs that O bridges at over 140° are Fe–O–Fe at 3.77 Å (149°), all opposed. The moments within atomic spheres, whose radii are about 0.4 of each atom's shortest bond and so grow with it, are Fe ±4.02 μB. r²SCAN searched the magnetic orders from nine collinear starts, and its best with opposed spins was then relaxed in r²SCAN0, as were parallel spins. In r²SCAN0 it lies 57 meV per Fe below them. In r²SCAN itself, the best order with opposed spins lies 176 meV per Fe below parallel spins.", "This order strains the crystal by up to 0.4%, which is averaged out in the structure above.", "r²SCAN had relaxed the crystal to 16.88 Å³ per atom.", "Band gap (r²SCAN0): 4.71 eV, indirect. The least direct gap is 4.73 eV. That is in the zone of the magnetic cell, which is twice as large as the crystal's primitive cell and folds its bands. On this structure r²SCAN's gap is 1.36 eV, and its least direct gap is 1.48 eV."]}, "run_times": {"this_calculation": ["r²SCAN single point, 17 runs: from 3 s (6 atoms, 120 k-points, light settings) to 66 s (12 atoms, 72 k-points, spin-polarised, light settings) on 4 vCPUs, summing to 6.3 min.", "r²SCAN single point, 2 runs (spin-polarised): 10 s (12 atoms, 192 k-points) and 19 s (24 atoms, 32 k-points, light settings) on 16 vCPUs.", "r²SCAN relaxation (6 atoms, 180 k-points, spin-polarised, 11 steps): 83 s on 4 vCPUs (Intel Xeon).", "r²SCAN relaxation, 5 runs (spin-polarised): from 19 s (12 atoms, 192 k-points, 2 steps) to 1.9 min (12 atoms, 40 k-points, 14 steps) on 16 vCPUs (Intel Xeon), summing to 4.5 min.", "r²SCAN0 single point, 4 runs (spin-polarised): from 26 s (6 atoms, 64 k-points) to 71 s (12 atoms, 32 k-points) on 16 vCPUs (AMD EPYC), summing to 3.2 min.", "PBEsol+U single point, 2 runs (spin-polarised): 3 s (12 atoms, 12 k-points) and 3 s (6 atoms, 30 k-points) on 4 vCPUs (Intel Xeon).", "r²SCAN0 relaxation, 2 runs (spin-polarised): 4.4 min (6 atoms, 64 k-points, 6 steps) and 16 min (12 atoms, 32 k-points, 7 steps) on 16 vCPUs (AMD EPYC).", "r²SCAN single point with band energies, 2 runs (12 atoms, 192 k-points, spin-polarised): 17 s (bands at 50 k-points) and 28 s (bands at 125 k-points) on 16 vCPUs.", "r²SCAN0 single point with band energies (12 atoms, 40 k-points, bands at 5 k-points, spin-polarised): 3.4 min on 16 vCPUs (AMD EPYC).", "Together these used 9.2 vCPU-hours."]}}